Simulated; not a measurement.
{"material": "amorphous Si₆₇P₂₈K₅ oxide", "nominal_atomic_percent": {"K": 1.63, "O": 67.37, "P": 9.14, "Si": 21.86}, "how_its_cells_were_made": "The learned potential PET-MAD-S 1.6 cooled 6 melts of about 100 atoms (starting temperature 4100 to 4500 K) at 90 to 99 K/ps, with its pressure corrected to DFT's, to 45% of their starting temperature, and then to 300 K in a few ps. VASP, in r²SCAN+rVV10 without spin, then relaxed each glass's atoms and volume at 0 K. Springs kept the hot anions from pairing. So fast a quench leaves more disorder than a real glass has, and the composition may really crystallise or unmix.", "cells": 6, "density": {"method": "The volume that VASP's r²SCAN+rVV10 gave after the learned potential's quench.", "known_error": "It was 4% from the measured density (root mean square) in 45 oxide glasses and dense films.", "caution": "Some of these results are doubtful; see the notes after them.", "g_per_cm3": 2.33, "notes_on_the_results": {"caution": ["In cell 1, 13% of the volume lies over 2.2 Å from any atom, where another cell of this glass has 2%. Such holes can put the density, the conductivity and the dielectric constants far under a dense film's."]}}, "thermal_conductivity": {"method": "Calculated by the harmonic theory of Allen and Feldman, in r²SCAN+rVV10 without spin, by our plane-wave PAW DFT code. That relaxed each cell's atoms again at its volume, to 0.003 eV/Å, and found its force constants by perturbation theory, at 500 eV and Γ. They were interpolated to 4×4×4 wavevectors, with the long-ranged forces of the Born charges. A mode's diffusivity sums its couplings to the others by the heat flux, and we gave that sum's delta function a Gaussian's standard deviation of 1.4 to 1.6 meV, which is four spacings of the lower half of the modes. The modes have Bose–Einstein statistics, and the structure is frozen at every temperature. Anharmonicity, the long free paths of sound waves, any electrons' heat and a film's interfaces are left out.", "known_error": "It usually reads low, and it failed its check on films. For about 55 bulk oxide glasses at room temperature, it gave a median 0.8 of the measured value, and 0.65 to 1.1 for eight in ten. About a quarter of those were measured as diffusivities, which we multiplied by our own heat capacities. For 19 oxide and nitride films the median was 0.8 too, but that range was 0.5 to 1.6, and it predicted the changes between one laboratory's films no better than assuming none. In–Zn and In–Ga–Zn oxides read 0.45 to 0.75, and no oxide of Hf or Zr could be checked. Other temperatures are nearly unchecked, and the cold values can be much lower still, as Si₃N₄'s was at 100 K.", "numerical_tests": "In tests on three to fourteen oxide cells each, other k-points, a higher cutoff or HSE06 moved the value at 300 K by under 2%. Twice the atoms moved Al₂O₃'s by 2%, and SiO₂'s by −1 ± 8%. VASP's force constants, with our own sum, agreed within 3% in two cells.", "cautions": ["Some of these results are doubtful; see the notes after them."], "at_300_k_w_per_m_k": 0.763, "its_standard_error_over_the_cells": 0.05, "by_cell_at_300_k_w_per_m_k": {"1": 0.603, "2": 0.709, "3": 0.714, "4": 0.963, "5": 0.772, "6": 0.814}, "thermal_diffusivity_at_300_k_mm2_per_s": 0.446, "by_temperature_w_per_m_k": {"100 K": 0.383, "150 K": 0.527, "200 K": 0.63, "250 K": 0.705, "300 K": 0.763, "400 K": 0.844, "500 K": 0.895, "600 K": 0.93}, "notes_on_the_results": {"cautions": ["In cells 2 and 5, some interpolated modes away from Γ are imaginary, and are left out."]}}, "minimum_thermal_conductivity": {"method": "Cahill and Pohl's formula, for comparison, with the speeds of sound from Voigt's averages of VASP's r²SCAN+rVV10 elastic constants. For those a learned potential proposed how the ions follow a strain.", "known_error": "For about 75 oxides and nitrides, the value at 300 K was a median 1.0 times the measured one, and 0.7 to 1.6 for eight in ten. Such cells' Young's moduli average about a fifth under the measured ones, so the speeds are probably a tenth low.", "longitudinal_and_transverse_speeds_km_per_s": [5.34, 3.08], "at_300_k_w_per_m_k": 0.96, "at_high_temperature_w_per_m_k": 1.1}, "thermodynamics": {"method": "Our harmonic sums over the same r²SCAN+rVV10 modes of our DFT code, at constant volume.", "known_error": "They weren't checked against measurements. They leave out anharmonicity, expansion, the glass transition and the configurational entropy.", "heat_capacity_j_per_g_k": {"100 K": 0.276, "150 K": 0.42, "200 K": 0.541, "250 K": 0.644, "300 K": 0.73, "400 K": 0.863, "500 K": 0.955, "600 K": 1.02}, "vibrational_entropy_at_300_k_j_per_k_and_mole_of_atoms": 15.0, "zero_point_energy_mev_per_atom": 104.0}, "vibrations": {"method": "Our sums over the same harmonic r²SCAN+rVV10 modes and Allen–Feldman diffusivities of our DFT code, with the cells pooled. A participation ratio is 1 where all atoms share a mode's energy equally.", "known_error": "They weren't checked against measurements. In four cells of various glasses, VASP's wavenumbers agreed within about 5 cm⁻¹ (root mean square). So small a cell describes the lowest band poorly, and overstates a localised mode's participation ratio.", "columns": ["per cent of the modes", "their mean diffusivity in mm²/s", "per cent of the conductivity at 300 K", "their mean participation ratio at Γ", "per cent of the infrared intensity at Γ, by the Born charges of every cell"], "by_wavenumber_per_cm": {"0 to 100": [7.8, 0.696, 20.1, 0.35, 0.2], "100 to 200": [11.9, 0.613, 26.3, 0.45, 0.5], "200 to 300": [10.8, 0.528, 19.1, 0.46, 1.0], "300 to 400": [12.2, 0.392, 14.4, 0.47, 3.9], "400 to 500": [11.8, 0.297, 9.1, 0.45, 10.8], "500 to 600": [6.4, 0.22, 3.1, 0.38, 3.7], "600 to 700": [4.5, 0.29, 2.3, 0.35, 2.8], "700 to 800": [6.2, 0.28, 2.4, 0.32, 4.0], "800 to 900": [6.1, 0.163, 1.1, 0.23, 4.3], "900 to 1000": [2.9, 0.09, 0.2, 0.1, 15.1], "1000 to 1100": [7.4, 0.182, 0.8, 0.2, 33.2], "1100 to 1200": [6.9, 0.238, 0.8, 0.21, 12.2], "1200 to 1300": [2.6, 0.207, 0.2, 0.11, 3.9], "1300 to 1400": [2.6, 0.058, 0.0, 0.04, 4.2], "1400 to 1500": [0.1, 0.017, 0.0, 0.03, 0.1]}}, "dielectric_response": {"method": "Perturbation theory in r²SCAN+rVV10 by our DFT code, on a shifted 2×2×2 mesh, with the ions' part from the harmonic modes at Γ. One soft mode can dominate that part in a cell, so these are medians over every cell.", "known_error": "These weren't themselves checked against measurements. In 356 oxide cells both constants were a median 2% above those of a method in VASP, whose static constant erred by about 25% against measured oxides. That one was 1.6 to 1.8 times too high for five of nine films with much La or Zr, and only 0.4 to 0.6 of the four highest measured constants, those of Nb₂O₅, SrTa₂O₆, LaLuO₃ and a bismuth borate.", "electronic_dielectric_constant": 2.21, "static_dielectric_constant": 4.55, "mean_born_charges_e": {"K": 1.23, "O": -1.55, "P": 3.38, "Si": 3.27}}, "run_times": ["r²SCAN+rVV10 relaxation, perturbation theory with a field and Allen–Feldman sums in our DFT code, 6 runs (96 to 104 atoms): 398 to 780 s each on 16 vCPUs (AMD EPYC)."]}